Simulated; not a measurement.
{"formula": "NiBi", "space_group": "P6_3/mmc", "property": "surface energy and work function", "of": {"face": "(0 0 0 1)", "termination": "half a plane of Ni, with Bi at 1.31 Å beneath it as cut"}, "method": {"name": "r²SCAN on a slab", "program": "dft", "known_error": "In our r²SCAN tests, work functions were 0.2 eV too low on average and up to 0.7 (37 faces of 16 crystals), and five elements' mean surface energies within 21% of measurement; compounds' are untested."}, "notes": ["The slab has no spin, so any moment that Ni would take up at the face is left out.", "The surface stress is rough: in our test on one face of a metal, it went from 0.8 to 1.9 N/m with the mesh and the thickness.", "The cut leaves half of one plane on each side, and a face that ends in a whole plane can have very different values.", "The cut breaks 20.4 Ni–Bi (2.71 Å) and 6.8 Ni–Ni (2.62 Å) bonds per nm², for the two new faces together.", "The slab is bare and stoichiometric. A learned potential (PET-OMat) chose its cut and starting positions, from which r²SCAN relaxed it. A reconstruction may have been missed, and no other thickness was tried.", "The values leave out spin–orbit coupling."], "structure": {"cell": {"a": 4.116, "c": 5.242}, "sites": [["Ni", "2a", 0, 0, 0], ["Bi", "2c", "1/3", "2/3", 0.25]], "relaxed_in": "r²SCAN", "starting_structure": "a calculated one from the Materials Project", "slab": {"atoms": 24, "thickness_A": 15.7, "surface_cell": {"a": 4.12, "b": 7.13, "gamma": 90.0}}}, "values": {"surface_energy_J_per_m2": 1.07, "work_function_eV": 4.25, "tensile_surface_stress_averaged_over_directions_N_per_m": 1.7, "outer_atoms_move_out_from_slab_middle_A": {"Ni": -0.39}}, "ground_state": {"method": "r²SCAN", "program": "dft", "energy_above_hull_meV_per_atom": 24, "magnetic_order": "none"}, "notes_on_the_results": {"notes": ["Another cut of this face gives 1.1 J/m², as the mean of its two sides.", "Another cut of this face gives 1.07 J/m²."]}, "run_times": {"this_property": ["The learned potential PET-OMat, first guess at the structure, which DFT may not use (4 atoms): 9 s on 4 vCPUs (Intel Xeon).", "The learned potential PET-OMat, screening and relaxations of candidate slabs, 3 runs (at most 112 atoms): from 31 s (1 face) to 2.2 min (13 faces) on 16 vCPUs, summing to 3.3 min.", "r²SCAN relaxation in a fixed cell, 5 runs (cell with vacuum): from 12 s (12 atoms, 81 k-points, 5 steps) to 2.5 min (56 atoms, 20 k-points, 6 steps) on 16 vCPUs (AMD EPYC), summing to 4.8 min.", "r²SCAN single point, 6 runs: from 17 s (8 atoms, 1,456 k-points) to 2.3 min (56 atoms, 35 k-points, cell with vacuum) on 16 vCPUs (AMD EPYC), summing to 6.7 min.", "r²SCAN single point, 3 runs: from 11 s (4 atoms, 2,548 k-points) to 41 s (12 atoms, 196 k-points, cell with vacuum) on 4 vCPUs (AMD EPYC), summing to 91 s.", "Together these used 4.1 vCPU-hours.", "These runs were for 5 cuts of its faces together."]}}